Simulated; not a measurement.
{"formula": "ThMg2", "space_group": "Fd-3m", "property": "surface energy and work function", "of": {"face": "(1 0 0)", "termination": "half a plane of Mg, with Th at 1.07 Å beneath it as cut"}, "method": {"name": "r²SCAN on a slab", "program": "dft", "known_error": "In our r²SCAN tests, work functions were 0.2 eV too low on average and up to 0.7 (37 faces of 16 crystals), and five elements' mean surface energies within 21% of measurement; compounds' are untested."}, "notes": ["The surface stress is rough: in our test on one face of a metal, it went from 0.8 to 1.9 N/m with the mesh and the thickness.", "The cut leaves half of one plane on each side, and a face that ends in a whole plane can have very different values.", "The cut breaks 27.3 Th–Mg (3.55 Å), 10.9 Mg–Mg (3.03 Å) and 5.5 Th–Th (3.71 Å) bonds per nm², for the two new faces together.", "The slab is bare and stoichiometric. A learned potential (PET-OMat) chose its cut and starting positions, from which r²SCAN relaxed it. A reconstruction may have been missed, and no other thickness was tried.", "The values leave out spin–orbit coupling."], "structure": {"origin_choice": 2, "cell": {"a": 8.556}, "sites": [["Th", "8a", 0.125, 0.125, 0.125], ["Mg", "16d", 0.5, 0.5, 0.5]], "relaxed_in": "r²SCAN", "starting_structure": "a measured one from the Crystallography Open Database", "slab": {"atoms": 48, "thickness_A": 17.1, "surface_cell": {"a": 6.05, "b": 12.1, "gamma": 90.0}}}, "values": {"surface_energy_J_per_m2": 1.11, "work_function_eV": 3.39, "tensile_surface_stress_averaged_over_directions_N_per_m": 0.6, "outer_atoms_move_out_from_slab_middle_A": {"Mg": -0.05}}, "ground_state": {"method": "r²SCAN", "program": "dft", "energy_above_hull_meV_per_atom": 4, "magnetic_order": "none"}, "notes_on_the_results": {"notes": ["Another cut of this face gives 1.14 J/m², as the mean of its two sides."]}, "run_times": {"this_property": ["The learned potential PET-OMat, first guess at the structure, which DFT may not use (6 atoms): 6 s on 4 vCPUs (Intel Xeon).", "The learned potential PET-OMat, screening and relaxations of candidate slabs, 4 runs (at most 112 atoms): from 32 s (1 face) to 2.4 min (7 faces) on 16 vCPUs (AMD EPYC), summing to 4.1 min.", "r²SCAN relaxation in a fixed cell (18 atoms, 36 k-points, cell with vacuum, 5 steps): 68 s on 4 vCPUs (AMD EPYC).", "r²SCAN relaxation in a fixed cell (48 atoms, 18 k-points, cell with vacuum, 4 steps): 4 s on one H100 GPU.", "r²SCAN relaxation in a fixed cell (60 atoms, 15 k-points, cell with vacuum, 5 steps): 2.0 min on 16 vCPUs (AMD EPYC).", "r²SCAN single point, 5 runs: from 20 s (6 atoms, 1,134 k-points) to 2.6 min (48 atoms, 45 k-points, cell with vacuum) on 4 vCPUs, summing to 6.5 min.", "r²SCAN single point (60 atoms, 35 k-points, cell with vacuum): 2.6 min on 16 vCPUs (AMD EPYC).", "r²SCAN relaxation in a fixed cell, 2 runs (cell with vacuum, 4 steps): 50 s (24 atoms, 36 k-points) and 56 s (30 atoms, 30 k-points) on 16 vCPUs (Intel Xeon).", "r²SCAN single point, 2 runs (cell with vacuum): 44 s (24 atoms, 81 k-points) and 55 s (30 atoms, 63 k-points) on 16 vCPUs (Intel Xeon).", "r²SCAN single point, 2 runs (6 atoms): 77 s (1,296 k-points) and 2.4 min (1,386 k-points) on 4 vCPUs (Intel Xeon).", "Together these used 4.0 vCPU-hours and 4 s of an H100.", "These runs were for 5 cuts of its faces together."]}}